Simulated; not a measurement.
{"formula": "LaCuSe2", "space_group": "P2_1/c", "property": "point defect", "of": {"defect": "interstitial Cu"}, "method": {"name": "DD-RSH-CAM supercell at one k-point, with the atoms held where r²SCAN left them after a search in PBEsol, and corrected for its size", "program": "VASP 6.6.1, with our DFT code for the band gap and the permittivities, and pydefect 0.10.1 for the correction"}, "notes": ["Charges from +3 to −1 were calculated, in a supercell of 48 atoms whose images lie 10.2 Å apart. There, at one mean-value k-point, away from Γ, VASP relaxed ten defect structures with PBEsol, and then, with r²SCAN, the best at each charge that the defect held. A relaxation stops, often at its first step in the second functional, once it is predicted to gain under 4 meV more in the first or 8 meV in the second, and that gain is counted. One that runs out of steps may have up to 50 meV left. The size correction (after Kumagai and Oba) uses a static permittivity of 17 to 21 by axis.", "Where Cu has a partly filled d or f shell, its levels are less sure, since its structures and spins come from semilocal functionals, and a hybrid too can misplace such a shell. Much of the conduction-band bottom lies on La, whose 4f levels r²SCAN misplaces, so the defect's levels are less sure than usual.", "Only its likeliest places were calculated, so a lower one may have been missed. Only the nearest neighbours are listed, so longer bonds may be left out.", "A shallow level's depth isn't the hybrid's own, since the model takes its mass and permittivity from the study in r²SCAN.", "The remaining notes are on the crystal's structure and ground state.", "r²SCAN puts Cu's and Ag's filled d levels too high, so such a compound's gap is typically 0.6 to 1.1 eV too narrow, and can close."], "structure": {"cell": {"a": 6.853, "b": 7.596, "c": 7.24, "beta": 97.26}, "sites": [["La", "4e", 0.191, 0.0503, 0.2999], ["Cu", "4e", 0.4314, 0.6571, 0.452], ["Se", "4e", 0.0901, 0.7249, 0.4985], ["Se", "4e", 0.4088, 0.1144, 0.7229]], "relaxed_in": "r²SCAN", "starting_structure": "a measured one from the Crystallography Open Database"}, "values": {"host_band_gap_eV": 1.91, "stable_charges": [1, 0], "transition_levels": [{"charges": "+1/0", "above_valence_band_eV": 1.89, "below_conduction_band_eV": 0.02, "kind": "shallow donor"}]}, "ground_state": {"method": "r²SCAN", "program": "our DFT code", "energy_above_hull_meV_per_atom": 0, "magnetic_order": "none"}, "notes_on_the_results": {"notes": ["VASP then ran DD-RSH-CAM on three of the defect's structures and on the perfect cell, with the atoms held. Those are the states that were stable in r²SCAN or might become so, with any other spin that lay lowest in PBEsol but that neither of the two could hold, and the hybrid hasn't tested any other charge. The valence-band top is the perfect cell's highest level, moved by r²SCAN's step from its k-point to the true top, and the gap of 1.9 eV is DD-RSH-CAM's by our DFT code. DD-RSH-CAM's share of exact exchange falls from 100% at short range to 11% at long range, which is the inverse of the crystal's electronic permittivity, and is half way between at 0.4 Å. In our tests DD-RSH-CAM gives Cu₂O its measured gap, but makes those of CuCl, CuBr and CuI 0.5 to 0.8 eV too wide.", "As the Fermi level rises through the gap, the defect's charge goes from +1 to 0. (+1/0) is shallow: no deeper state of its electron was found, and a hydrogen-like model with a calculated band mass of 0.43 free-electron masses binds it by roughly 0.016 eV. No negative state was found to be stable in the gap (though the crossing (+1/−1) lies only 0.18 eV inside the conduction band).", "Counting from the valence-band top, the study from r²SCAN's energies, in HSE06's gap of 1.7 eV, has (+1/−1) at 1.61 eV. That puts (+1/−1) 0.12 eV below HSE06's conduction-band bottom.", "At a charge of +1, it has 4 Se at 2.35 to 2.67 Å and 2 Cu at 2.53 to 2.72 Å, and one Cu atom has moved 1.4 Å away from it."], "on_the_method": {"known_error": "This sort of defect wasn't checked systematically, but donors' levels deeper than 0.1 eV were 0.4 eV from measured ones on average, and anion vacancies' 0.2 eV."}}, "run_times": {"this_property": ["Our DFT code, r²SCAN DFPT permittivity and Born charges with their ground state (16 atoms, 60 k-points, further k-points of its own for the field's response): 2.5 min on 16 vCPUs (AMD EPYC).", "Our DFT code, RPA@r²SCAN dielectric matrix at one q-point with its ground state (16 atoms, 2 k-points, 1,560 empty bands, 150 eV screening cutoff): 59 s on 16 vCPUs (AMD EPYC).", "Our DFT code, DD-RSH-CAM single point (16 atoms, 40 k-points): 8.6 min on 16 vCPUs (AMD EPYC).", "Our DFT code, DD-RSH-CAM's screened stand-in single point with band energies (16 atoms, 40 k-points, bands at 1 k-point): 7.4 min on 16 vCPUs (AMD EPYC).", "Our DFT code, r²SCAN single point (16 atoms, 36 k-points): 19 s on 4 vCPUs (AMD EPYC).", "Our DFT code, HSE06 single point with band energies (16 atoms, 40 k-points, bands at 1 k-point): 4.7 min on 16 vCPUs (AMD EPYC).", "Our DFT code, r²SCAN single point with band energies (16 atoms, 60 k-points, bands at 4 k-points): 26 s on 4 vCPUs (AMD EPYC).", "Our DFT code, r²SCAN DFPT Γ-point phonons, permittivity and Born charges with their ground state (16 atoms, 60 k-points, further k-points of its own for the field's response): 4.2 min on 16 vCPUs (AMD EPYC).", "pydefect, finite-size charge corrections, 12 runs: 2 to 3 s each on 4 vCPUs, summing to 30 s.", "Its runs, timed or not, include those on the perfect crystal, and the semilocal search for the defect's structures."]}}